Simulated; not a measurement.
{"formula": "RbAgZnSe2", "space_group": "Cmme", "property": "refractive index and optical absorption", "method": {"name": "r²SCAN+rVV10 by independent particles, moved to HSE06's gap, without excitons, local fields, phonons or spin–orbit coupling", "program": "dft", "known_error": "In our tests on 54 crystals with direct gaps over 1.2 eV, it missed the refractive index measured below the gap by 3% on average, while Abbe numbers were about a quarter too high, and absorption near the edge was often only half the measured."}, "notes": ["The onsets share the error of HSE06's gap. In our tests on 80 compounds of Cu or Ag, HSE06 missed the measured gap by 0.35 eV on average, and was usually too narrow.", "The remaining notes are on the crystal's structure and ground state.", "r²SCAN+rVV10 puts Cu's and Ag's filled d levels too high, so such a compound's gap is typically 0.6 to 1.1 eV too narrow, and can close."], "structure": {"cell": {"a": 5.973, "b": 13.817, "c": 6.534}, "sites": [["Rb", "4g", 0, 0.25, 0.2438], ["Ag", "4c", 0, 0, 0], ["Zn", "4b", 0.25, 0, 0.5], ["Se", "8m", 0, 0.1093, 0.6998]], "relaxed_in": "r²SCAN+rVV10", "starting_structure": "a calculated one from the Alexandria database"}, "values": {"refractive_index_at_long_wavelengths": 2.31, "electronic_permittivity": 5.34, "refractive_index_at_589_nm": 2.46, "refractive_index_at_589_nm_by_polarisation": {"along a": 2.5, "along b": 2.38, "along c": 2.49}, "birefringence_at_long_wavelengths": 0.092, "birefringence_at_589_nm": 0.119, "abbe_number": null, "onset_of_direct_absorption_at_1_per_μm_eV": 3.15, "onset_above_band_gap_eV": 0.66, "onset_of_direct_absorption_at_10_per_μm_eV": 3.44, "direct_absorption_at_589_nm_per_μm": 0, "efficiency_of_an_ideal_solar_cell_0.5_μm_thick_by_direct_absorption_percent": 3.3}, "ground_state": {"method": "r²SCAN+rVV10", "program": "dft", "energy_above_hull_meV_per_atom": 28, "magnetic_order": "none"}, "notes_on_the_results": {"notes": ["Every transition is moved up by 0.52 eV, which makes the least direct gap 2.50 eV, as in HSE06. That is also its band gap.", "The transition across r²SCAN+rVV10's least direct gap, at Γ, is forbidden or nearly so: its Kane energy 2|p|²/m is under 0.01 eV. The first transition at that point whose mean Kane energy is 1 eV or more lies 0.74 eV higher.", "Direct absorption that is under 1 per μm, but can still matter in a thick piece, begins at the least direct gap of 2.50 eV.", "Some polarisation reaches 1 per μm at 3.12 eV, and at 3.24 eV all of them do, a spread of 0.12 eV. By axis, it is first reached at 3.24 eV along a, 3.17 eV along b and 3.12 eV along c.", "Up to 9 eV, the mean ε₂, smoothed by 0.1 eV, has peaks of 8.1 at 4.9 eV and 8.0 at 5.9 eV.", "The mean index rises by 0.1319 from 656 to 486 nm, for an Abbe number of 11.1, which doesn't count, since the crystal absorbs at or near those wavelengths.", "Sunlight (AM1.5G) offers 6.2 mA/cm² above the band gap of 2.50 eV, of which a film 500 nm thick on a mirror, with no reflection at its front, absorbs 1.6. With only the radiative loss of a perfect absorber with that gap, a film's efficiency would be 3.3%."]}, "run_times": {"this_property": ["HSE06 single point with band energies (10 atoms, 36 k-points, bands at 3 k-points): 16 s on 16 vCPUs (Intel Xeon).", "r²SCAN+rVV10 single point with independent-particle optics (10 atoms, 72 k-points, 121 bands, k·p interpolation between the k-points): 78 s on 4 vCPUs (Intel Xeon).", "r²SCAN+rVV10 single point with independent-particle optics (10 atoms, 72 k-points, 1 k-point for the optics, 19 empty bands): 32 s on 4 vCPUs (Intel Xeon).", "Together these used 12 vCPU-minutes."]}}